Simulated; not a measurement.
{"material": "TiNi on AlN(0001)", "family": "contacts to nitride semiconductors", "design": {"semiconductor": "AlN", "face": "(0001)", "contact": "TiNi"}, "name": "TiNi on AlN(0001)", "semiconductor": "AlN", "semiconductor_face": "(0001)", "contact": "TiNi", "contact_structure": "relaxed from COD 9010010", "contact_space_group": "P2_1/m", "spin": "none, so any magnetic order is left out", "terminating_element": null, "segregated_element": null, "method": "Periodic cells of alternating semiconductor and contact, each with two interfaces and its own orientation of the contact, which takes the strain. The learned potential PET-MAD chose each cell's endings and arrangement. Our DFT code then relaxed all but the semiconductor's middle in r²SCAN (PAW, 480 eV). A barrier joins r²SCAN's Fermi level to the bulk's HSE06 band edges through the electrostatic potential in that middle, with spin–orbit coupling in the valence edge. It is the named face's, and the interface energy is the mean of that face's and the opposite one's. The interface energy is against the bulk semiconductor and the strained contact, whose strain energy is the learned potential's, at the chemical potentials given, which are in the middle of any range that is left free, and against the pure element for any added atoms. That with no reservoir has each cell at the potentials that favour it least, of those that the two crystals allow. A relaxation has settled once its forces are under 0.12 eV/Å and the next step promises under 0.03 eV, or once they are under 0.35 eV/Å and two steps have gained under 0.03 eV.", "check_against_measurements": {"summary": "This method failed its comparison with measurements on such contacts. Against published electron barriers of 13 contacts on GaN and AlN, it was 1.16 eV off (root mean square), though studies of n-type and p-type layers differ by more than that among themselves. Within one study, the difference between two contacts was 1.00 eV off, which is worse than the 0.42 eV of predicting none. AlGaN₂, BN, most compounds and interface energies are unchecked. That comparison came before the search was made to favour stoichiometric faces, and a rerun of most of its cases was still worse than predicting none. The calculated gaps of GaN and AlN are 3.15 and 5.61 eV, against a measured 3.43 (Liu et al., MRS Proceedings) and 6.02 (Physical Review B 82, 075208, 2010). So these values are this method's, and aren't known to be a real contact's.", "properties": {}}, "notes": ["on this polar face the barrier is rough, as the potential's slope in the semiconductor's middle is followed in a straight line to the face", "every interface is clean and at 0 K; the search lets the outer 3 to 4 Å of each crystal mix, which for a reactive metal can take up most or all of the contact, as that may be only 11 Å thick", "the search is short and can miss the lowest arrangement, and the barriers have no image lowering or band bending", "the k-mesh is shifted to leave out the zone's centre, so states at a band's very edge aren't sampled; a negative barrier means that the Fermi level lies in the band, and its size is rough", "VASP supplied the band edges' small steps from the k-mesh to the true extrema, and the spin–orbit shift", "in choosing the cells, any more or less N than a stoichiometric face has was priced at whichever end of the semiconductor's range of chemical potentials favours it least", "the search could add or remove outer atoms, so the element that meets the contact needn't be the one that usually ends this face"], "electron_barrier_eV": 2.77, "hole_barrier_eV": 2.84, "hse06_band_gap_eV": 5.61, "interface_energy_J_per_m2": 1.95, "interface_energy_with_no_reservoir_J_per_m2": 1.99, "values_are": "means over the cells", "cells_without_a_result": 0, "barrier_standard_error_eV": 0.14, "barrier_standard_error_is": "from the 0.27 eV by which such a contact's cells usually scatter", "chemical_potentials_against_the_elements_eV": {"Al": -1.63, "N": -1.63, "Ti": -0.41, "Ni": -0.41}, "cells": [{"contact_face": "(010)", "contact_strains_percent": [1.5, -3.2], "area_angstrom2": 66.8, "formula": "Al72N72Ni40Ti41", "electron_barrier_eV": 2.83, "hole_barrier_eV": 2.78, "interface_energy_J_per_m2": 2.04, "rough_electron_barrier_at_the_opposite_face_eV": 1.9, "k_mesh": [4, 4, 1], "largest_force_eV_per_angstrom": 0.084, "relaxation_settled": true, "thickest_mixed_layer_angstrom": 0.0, "contact_atoms": 81, "contact_atoms_over_3.6_angstrom_from_the_semiconductors": 60, "structure_from_the_learned_potential": {"lattice_angstrom": [[-6.212, 0.0, 0.0], [3.106, -10.759, 0.0], [-0.257, 3.331, 38.855]], "species": ["Ti", "Ti", "Ni", "Ti", "Ni", "Ti", "Ni", "Ni", "Ti", "Ni", "Ti", "Ni", "Ni", "Ni", "Ni", "Ti", "Ti", "Ti", "Ti", "Ti", "N", "N", "N", "N", "N", "N", "N", "N", "Al", "Al", "Al", "Al", "Al", "Al", "Al", "Al", "N", "N", "N", "N", "N", "N", "N", "N", "Al", "Al", "Al", "Al", "Al", "Al", "Al", "Al", "N", "N", "N", "N", "N", "N", "N", "N", "Al", "Al", "Al", "Al", "Al", "Al", "Al", "Al", "N", "N", "N", "N", "N", "N", "N", "N", "Al", "Al", "Al", "Al", "Al", "Al", "Al", "Al", "N", "N", "N", "N", "N", "N", "N", "N", "Al", "Al", "Al", "Al", "Al", "Al", "Al", "Al", "N", "N", "N", "N", "N", "N", "N", "N", "Al", "Al", "Al", "Al", "Al", "Al", "Al", "Al", "N", "N", "N", "N", "N", "N", "N", "N", "Al", "Al", "Al", "Al", "Al", "Al", "Al", "Al", "N", "N", "N", "N", "N", "N", "N", "N", "Al", "Al", "Al", "Al", "Al", "Al", "Al", "Al", "N", "N", "N", "N", "N", "N", "N", "N", "Al", "Al", "Al", "Al", "Al", "Al", "Al", "Al", "Ni", "Ni", "Ni", "Ni", "Ti", "Ti", "Ni", "Ti", "Ni", "Ti", "Ti", "Ti", "Ni", "Ti", "Ni", "Ti", "Ni", "Ti", "Ni", "Ni", "Ti", "Ni", "Ni", "Ni", "Ni", "Ni", "Ti", "Ti", "Ti", "Ti", "Ti", "Ti", "Ti", "Ti", "Ti", "Ti", "Ni", "Ni", "Ni", "Ni", "Ni", "Ni", "Ni", "Ni", "Ni", "Ni", "Ti", "Ti", "Ti", "Ti", "Ti", "Ti", "Ti", "Ti", "Ti", "Ti", "Ni", "Ni", "Ni", "Ni", "Ni"], "cartesian_positions_angstrom": [[-0.832, -1.888, -14.26], [-2.508, -4.166, -14.249], [-1.903, -6.723, -14.218], [-4.364, -6.327, -14.224], [2.425, -8.834, -14.165], [-0.059, -8.502, -14.158], [-2.604, -0.208, -14.129], [0.122, -4.291, -14.108], [-2.038, -10.632, -14.094], [-4.41, -2.301, -14.037], [-0.38, -5.893, -12.319], [-1.346, -3.508, -12.256], [1.33, -7.702, -12.233], [-0.705, -10.056, -12.191], [-2.883, -5.716, -12.201], [-2.234, -8.09, -12.177], [-4.574, -3.989, -12.134], [1.828, -10.123, -12.014], [-2.949, -1.677, -11.992], [0.13, -1.624, -11.774], [-4.617, -2.63, -10.391], [-3.04, -0.024, -10.362], [-1.517, -2.623, -10.338], [0.01, -5.388, -10.33], [1.588, -8.157, -10.291], [-3.15, -5.326, -10.279], [-0.025, -0.048, -10.259], [-1.61, -8.077, -10.223], [-0.015, -8.948, -9.72], [1.561, -6.328, -9.74], [-1.599, -6.254, -9.683], [-0.003, -3.614, -9.685], [-3.058, -3.571, -9.668], [-4.613, -0.834, -9.631], [-3.11, -9.005, -9.582], [-1.549, -0.892, -9.558], [-0.006, -8.978, -7.816], [1.549, -6.289, -7.827], [0.009, -3.579, -7.821], [-3.099, -3.572, -7.805], [-1.556, -6.264, -7.804], [-4.649, -0.89, -7.785], [-3.111, -8.986, -7.738], [-1.561, -0.902, -7.728], [0.008, -5.387, -7.19], [-3.118, -5.385, -7.188], [-1.549, -8.064, -7.176], [1.538, -8.069, -7.171], [-4.652, -2.69, -7.17], [-1.548, -2.704, -7.146], [-0.003, -10.742, -7.136], [-6.208, -0.007, -7.127], [-1.551, -8.066, -5.291], [-3.11, -5.378, -5.301], [-4.658, -2.691, -5.294], [1.548, -8.069, -5.288], [0.002, -5.376, -5.302], [-1.551, -2.698, -5.279], [-3.108, 0.001, -5.271], [0.003, -0.006, -5.265], [-3.106, -8.962, -4.672], [1.552, -6.276, -4.675], [0.004, -3.59, -4.668], [-0.002, -8.961, -4.665], [-1.554, -6.273, -4.678], [-3.108, -3.591, -4.67], [-4.658, -0.901, -4.66], [-1.554, -0.9, -4.663], [-3.106, -8.966, -2.781], [1.553, -6.276, -2.781], [0.0, -3.586, -2.781], [0.0, -8.966, -2.781], [-1.553, -6.276, -2.781], [-3.106, -3.586, -2.781], [-4.659, -0.897, -2.781], [-1.553, -0.897, -2.781], [-1.553, -8.069, -2.193], [-3.106, -5.38, -2.193], [-4.659, -2.69, -2.193], [1.553, -8.069, -2.193], [0.0, -5.38, -2.193], [-1.553, -2.69, -2.193], [-3.106, 0.0, -2.193], [0.0, 0.0, -2.193], [-1.553, -8.069, -0.294], [-3.106, -5.38, -0.294], [-4.659, -2.69, -0.294], [1.553, -8.069, -0.294], [0.0, -5.38, -0.294], [-1.553, -2.69, -0.294], [-3.106, 0.0, -0.294], [0.0, 0.0, -0.294], [-3.106, -8.966, 0.294], [1.553, -6.276, 0.294], [0.0, -3.586, 0.294], [0.0, -8.966, 0.294], [-1.553, -6.276, 0.294], [-3.106, -3.586, 0.294], [-4.659, -0.897, 0.294], [-1.553, -0.897, 0.294], [-3.106, -8.966, 2.193], [1.553, -6.276, 2.193], [0.0, -3.586, 2.193], [0.0, -8.966, 2.193], [-1.553, -6.276, 2.193], [-3.106, -3.586, 2.193], [-4.659, -0.897, 2.193], [-1.553, -0.897, 2.193], [-1.553, -8.069, 2.781], [-3.106, -5.38, 2.781], [-4.659, -2.69, 2.781], [1.553, -8.069, 2.781], [0.0, -5.38, 2.781], [-1.553, -2.69, 2.781], [-3.106, 0.0, 2.781], [0.0, 0.0, 2.781], [-1.546, -8.066, 4.694], [-3.109, -5.384, 4.696], [-4.66, -2.689, 4.684], [1.551, -8.068, 4.683], [0.003, -5.381, 4.689], [-1.555, -2.695, 4.699], [-3.11, 0.004, 4.675], [0.004, 0.0, 4.688], [-3.108, -8.959, 5.254], [1.549, -6.284, 5.275], [0.008, -3.592, 5.26], [0.008, -8.971, 5.27], [-1.549, -6.271, 5.268], [-3.118, -3.591, 5.262], [-4.652, -0.896, 5.26], [-1.56, -0.886, 5.246], [-1.567, -0.878, 7.145], [-3.106, -8.953, 7.154], [0.011, -3.591, 7.181], [0.015, -8.981, 7.188], [-4.646, -0.897, 7.178], [-1.546, -6.261, 7.19], [-3.13, -3.588, 7.187], [1.546, -6.29, 7.202], [-1.556, -2.674, 7.655], [-3.107, -10.751, 7.686], [-1.543, -8.075, 7.707], [-3.116, -5.387, 7.742], [0.01, -5.378, 7.773], [1.56, -8.085, 7.788], [-4.673, -2.673, 7.76], [-3.106, -0.002, 7.787], [-1.56, -2.648, 9.528], [3.101, -10.752, 9.561], [-1.532, -8.076, 9.592], [-3.127, -5.379, 9.672], [0.008, -5.372, 9.738], [1.582, -8.106, 9.729], [-4.694, -2.664, 9.746], [-3.11, -0.018, 9.773], [-1.554, -6.322, 10.195], [-3.076, -3.527, 10.128], [-3.024, -9.004, 10.24], [-1.495, -0.907, 10.226], [-0.088, -3.539, 10.236], [1.557, -6.318, 10.392], [-0.034, -8.954, 10.356], [-4.749, -0.836, 10.344], [-2.781, -5.065, 11.88], [-1.678, -2.862, 12.251], [-1.801, -9.666, 12.529], [-0.204, -0.903, 12.493], [-4.643, -2.926, 12.498], [-0.374, -5.13, 12.529], [-0.02, -7.822, 12.589], [-2.98, -0.547, 12.634], [1.688, -6.198, 12.887], [-2.303, -7.29, 13.037], [1.918, -9.196, 12.824], [-2.694, -4.73, 14.408], [-3.281, -2.277, 14.466], [-0.756, -2.616, 14.481], [1.058, -4.395, 14.567], [-5.159, -0.537, 14.602], [-1.562, -0.165, 14.62], [-0.332, -9.083, 14.682], [-0.633, -6.407, 14.636], [-2.92, -8.954, 14.755], [1.69, -6.964, 15.12], [0.151, -7.778, 16.712], [-1.594, -9.857, 16.691], [-0.309, -1.179, 16.625], [-2.095, -3.244, 16.562], [-3.813, -5.239, 16.627], [2.092, -9.47, 16.779], [-2.851, -0.817, 16.632], [-4.679, -2.902, 16.567], [-0.316, -5.063, 16.67], [-2.18, -7.272, 16.562], [-0.211, -9.116, 18.727], [-5.172, -0.513, 18.691], [-0.78, -2.648, 18.636], [-2.62, -4.764, 18.688], [1.669, -6.887, 18.513], [-1.524, -0.218, 18.684], [-3.329, -2.302, 18.653], [1.076, -4.376, 18.634], [-0.879, -6.597, 18.65], [-2.701, -8.712, 18.665], [0.345, -7.584, 20.646], [-1.566, -9.775, 20.674], [-0.29, -1.18, 20.689], [-2.098, -3.284, 20.682], [-4.036, -5.484, 20.642], [2.135, -9.418, 20.632], [-2.818, -0.825, 20.703], [-4.672, -2.977, 20.694], [-0.322, -5.123, 20.634], [-2.222, -7.269, 20.659], [-0.232, -9.074, 22.659], [-5.12, -0.47, 22.679], [-0.776, -2.608, 22.758], [-2.659, -4.801, 22.636], [1.648, -6.938, 22.667], [-1.43, -0.096, 22.671], [-3.308, -2.306, 22.661], [1.0, -4.476, 22.668], [-0.884, -6.61, 22.675], [-2.723, -8.741, 22.678]]}, "structure_relaxed_in_r2scan": {"lattice_angstrom": [[-6.212, 0.0, 0.0], [3.106, -10.759, 0.0], [-0.317, 3.275, 38.902]], "species": ["Ti", "Ti", "Ni", "Ti", "Ni", "Ti", "Ni", "Ni", "Ti", "Ni", "Ti", "Ni", "Ni", "Ni", "Ni", "Ti", "Ti", "Ti", "Ti", "Ti", "N", "N", "N", "N", "N", "N", "N", "N", "Al", "Al", "Al", "Al", "Al", "Al", "Al", "Al", "N", "N", "N", "N", "N", "N", "N", "N", "Al", "Al", "Al", "Al", "Al", "Al", "Al", "Al", "N", "N", "N", "N", "N", "N", "N", "N", "Al", "Al", "Al", "Al", "Al", "Al", "Al", "Al", "N", "N", "N", "N", "N", "N", "N", "N", "Al", "Al", "Al", "Al", "Al", "Al", "Al", "Al", "N", "N", "N", "N", "N", "N", "N", "N", "Al", "Al", "Al", "Al", "Al", "Al", "Al", "Al", "N", "N", "N", "N", "N", "N", "N", "N", "Al", "Al", "Al", "Al", "Al", "Al", "Al", "Al", "N", "N", "N", "N", "N", "N", "N", "N", "Al", "Al", "Al", "Al", "Al", "Al", "Al", "Al", "N", "N", "N", "N", "N", "N", "N", "N", "Al", "Al", "Al", "Al", "Al", "Al", "Al", "Al", "N", "N", "N", "N", "N", "N", "N", "N", "Al", "Al", "Al", "Al", "Al", "Al", "Al", "Al", "Ni", "Ni", "Ni", "Ni", "Ti", "Ti", "Ni", "Ti", "Ni", "Ti", "Ti", "Ti", "Ni", "Ti", "Ni", "Ti", "Ni", "Ti", "Ni", "Ni", "Ti", "Ni", "Ni", "Ni", "Ni", "Ni", "Ti", "Ti", "Ti", "Ti", "Ti", "Ti", "Ti", "Ti", "Ti", "Ti", "Ni", "Ni", "Ni", "Ni", "Ni", "Ni", "Ni", "Ni", "Ni", "Ni", "Ti", "Ti", "Ti", "Ti", "Ti", "Ti", "Ti", "Ti", "Ti", "Ti", "Ni", "Ni", "Ni", "Ni", "Ni"], "cartesian_positions_angstrom": [[-0.753, -1.938, -14.276], [-2.48, -4.146, -14.252], [-1.788, -6.623, -14.188], [-4.309, -6.31, -14.165], [2.528, -8.784, -14.154], [0.019, -8.474, -14.151], [-2.526, -0.216, -14.172], [0.088, -4.382, -14.174], [-1.992, -10.632, -14.068], [-4.36, -2.304, -14.072], [-0.352, -5.815, -12.216], [-1.299, -3.497, -12.272], [1.41, -7.709, -12.19], [-0.573, -9.992, -12.254], [-2.861, -5.653, -12.148], [-2.136, -8.037, -12.172], [-4.575, -3.879, -12.235], [1.893, -10.124, -12.053], [-2.912, -1.652, -11.982], [0.132, -1.606, -11.788], [-4.591, -2.625, -10.394], [-3.045, -0.011, -10.332], [-1.513, -2.618, -10.308], [-0.011, -5.41, -10.248], [1.566, -8.126, -10.194], [-3.15, -5.338, -10.194], [-0.018, -0.021, -10.227], [-1.624, -8.083, -10.192], [-0.023, -8.947, -9.721], [1.554, -6.316, -9.706], [-1.614, -6.273, -9.663], [0.008, -3.608, -9.723], [-3.053, -3.572, -9.687], [-4.612, -0.825, -9.649], [-3.128, -8.989, -9.577], [-1.542, -0.876, -9.577], [-0.015, -8.98, -7.782], [1.545, -6.284, -7.774], [0.013, -3.574, -7.815], [-3.097, -3.568, -7.789], [-1.56, -6.273, -7.759], [-4.65, -0.894, -7.773], [-3.114, -8.983, -7.708], [-1.559, -0.898, -7.72], [0.002, -5.381, -7.196], [-3.118, -5.38, -7.193], [-1.553, -8.067, -7.171], [1.532, -8.069, -7.176], [-4.65, -2.69, -7.181], [-1.543, -2.7, -7.166], [-0.004, -10.744, -7.146], [-6.207, -0.005, -7.14], [-1.553, -8.066, -5.27], [-3.111, -5.374, -5.285], [-4.658, -2.689, -5.284], [1.545, -8.069, -5.272], [-0.002, -5.371, -5.288], [-1.549, -2.695, -5.275], [-3.109, 0.0, -5.261], [0.003, -0.008, -5.257], [-3.109, -8.962, -4.681], [1.549, -6.274, -4.686], [0.003, -3.59, -4.677], [-0.004, -8.961, -4.672], [-1.555, -6.271, -4.687], [-3.106, -3.59, -4.68], [-4.658, -0.901, -4.669], [-1.554, -0.901, -4.674], [-3.106, -8.966, -2.781], [1.553, -6.276, -2.781], [0.0, -3.586, -2.781], [0.0, -8.966, -2.781], [-1.553, -6.276, -2.781], [-3.106, -3.586, -2.781], [-4.659, -0.897, -2.781], [-1.553, -0.897, -2.781], [-1.553, -8.069, -2.193], [-3.106, -5.38, -2.193], [-4.659, -2.69, -2.193], [1.553, -8.069, -2.193], [0.0, -5.38, -2.193], [-1.553, -2.69, -2.193], [-3.106, 0.0, -2.193], [0.0, 0.0, -2.193], [-1.553, -8.069, -0.294], [-3.106, -5.38, -0.294], [-4.659, -2.69, -0.294], [1.553, -8.069, -0.294], [0.0, -5.38, -0.294], [-1.553, -2.69, -0.294], [-3.106, 0.0, -0.294], [0.0, 0.0, -0.294], [-3.106, -8.966, 0.294], [1.553, -6.276, 0.294], [0.0, -3.586, 0.294], [0.0, -8.966, 0.294], [-1.553, -6.276, 0.294], [-3.106, -3.586, 0.294], [-4.659, -0.897, 0.294], [-1.553, -0.897, 0.294], [-3.106, -8.966, 2.193], [1.553, -6.276, 2.193], [0.0, -3.586, 2.193], [0.0, -8.966, 2.193], [-1.553, -6.276, 2.193], [-3.106, -3.586, 2.193], [-4.659, -0.897, 2.193], [-1.553, -0.897, 2.193], [-1.553, -8.069, 2.781], [-3.106, -5.38, 2.781], [-4.659, -2.69, 2.781], [1.553, -8.069, 2.781], [0.0, -5.38, 2.781], [-1.553, -2.69, 2.781], [-3.106, 0.0, 2.781], [0.0, 0.0, 2.781], [-1.549, -8.066, 4.682], [-3.108, -5.376, 4.682], [-4.659, -2.682, 4.673], [1.552, -8.068, 4.675], [0.002, -5.377, 4.678], [-1.555, -2.686, 4.686], [-3.11, 0.006, 4.672], [0.006, 0.004, 4.679], [-3.107, -8.959, 5.274], [1.552, -6.282, 5.277], [0.008, -3.584, 5.266], [0.005, -8.968, 5.285], [-1.552, -6.271, 5.272], [-3.117, -3.582, 5.273], [-4.652, -0.894, 5.282], [-1.558, -0.88, 5.263], [-1.56, -0.869, 7.148], [-3.105, -8.955, 7.165], [0.012, -3.582, 7.162], [0.009, -8.973, 7.187], [-4.648, -0.898, 7.188], [-1.552, -6.264, 7.171], [-3.128, -3.576, 7.178], [1.551, -6.285, 7.176], [-1.55, -2.666, 7.687], [-3.104, -10.75, 7.746], [-1.547, -8.068, 7.751], [-3.116, -5.377, 7.756], [0.008, -5.374, 7.764], [1.558, -8.075, 7.809], [-4.675, -2.676, 7.802], [-3.103, 0.002, 7.818], [-1.542, -2.639, 9.538], [3.114, -10.749, 9.615], [-1.534, -8.063, 9.634], [-3.122, -5.356, 9.65], [0.011, -5.369, 9.665], [1.575, -8.08, 9.722], [-4.696, -2.676, 9.776], [-3.103, -0.004, 9.758], [-1.535, -6.281, 10.213], [-3.052, -3.51, 10.166], [-3.042, -8.989, 10.299], [-1.493, -0.908, 10.306], [-0.099, -3.573, 10.269], [1.547, -6.276, 10.378], [-0.015, -8.949, 10.389], [-4.718, -0.841, 10.391], [-2.739, -5.05, 11.925], [-1.711, -2.928, 12.4], [-1.712, -9.74, 12.613], [-0.248, -0.977, 12.619], [-4.645, -2.998, 12.544], [-0.406, -5.128, 12.686], [0.105, -7.865, 12.671], [-2.932, -0.655, 12.774], [1.729, -6.165, 12.841], [-2.238, -7.354, 12.93], [2.032, -9.31, 12.97], [-2.773, -4.742, 14.403], [-3.311, -2.287, 14.534], [-0.803, -2.615, 14.586], [0.995, -4.485, 14.646], [-5.185, -0.497, 14.692], [-1.517, -0.161, 14.721], [-0.276, -9.104, 14.772], [-0.793, -6.573, 14.722], [-2.747, -8.84, 14.81], [1.675, -7.006, 15.016], [0.227, -7.71, 16.774], [-1.554, -9.858, 16.756], [-0.298, -1.245, 16.68], [-2.16, -3.322, 16.636], [-3.898, -5.367, 16.669], [2.129, -9.507, 16.782], [-2.824, -0.883, 16.707], [-4.668, -3.004, 16.638], [-0.368, -5.106, 16.67], [-2.186, -7.312, 16.746], [-0.212, -9.099, 18.77], [-5.175, -0.51, 18.718], [-0.825, -2.65, 18.698], [-2.688, -4.768, 18.728], [1.647, -6.905, 18.637], [-1.508, -0.193, 18.718], [-3.354, -2.309, 18.706], [1.009, -4.423, 18.672], [-0.869, -6.561, 18.718], [-2.754, -8.763, 18.725], [0.345, -7.623, 20.706], [-1.56, -9.822, 20.718], [-0.287, -1.215, 20.723], [-2.127, -3.348, 20.724], [-4.028, -5.499, 20.707], [2.143, -9.469, 20.72], [-2.822, -0.878, 20.732], [-4.675, -3.019, 20.724], [-0.326, -5.16, 20.726], [-2.221, -7.3, 20.684], [-0.256, -9.054, 22.69], [-5.162, -0.465, 22.734], [-0.798, -2.64, 22.744], [-2.661, -4.796, 22.733], [1.64, -6.916, 22.728], [-1.488, -0.148, 22.698], [-3.348, -2.323, 22.708], [1.011, -4.455, 22.729], [-0.894, -6.617, 22.716], [-2.734, -8.73, 22.722]]}}, {"contact_face": "(11-1)", "contact_strains_percent": [-1.6, -4.7], "area_angstrom2": 66.8, "formula": "Al72N72Ni36Ti35", "electron_barrier_eV": 2.7, "hole_barrier_eV": 2.91, "interface_energy_J_per_m2": 1.93, "rough_electron_barrier_at_the_opposite_face_eV": 2.23, "k_mesh": [4, 4, 1], "largest_force_eV_per_angstrom": 0.054, "relaxation_settled": true, "thickest_mixed_layer_angstrom": 0.0, "contact_atoms": 71, "contact_atoms_over_3.6_angstrom_from_the_semiconductors": 49, "structure_from_the_learned_potential": {"lattice_angstrom": [[-6.212, 0.0, 0.0], [3.106, -10.759, 0.0], [-0.729, 1.624, 36.949]], "species": ["Ni", "Ti", "Ti", "Ti", "Ni", "Ni", "Ti", "Ti", "Ti", "Ni", "Ni", "Ni", "Ni", "Ni", "Ni", "Ni", "Ni", "Ti", "Ti", "Ti", "Ti", "Ti", "Ti", "N", "N", "N", "N", "N", "N", "N", "N", "Al", "Al", "Al", "Al", "Al", "Al", "Al", "Al", "N", "N", "N", "N", "N", "N", "N", "N", "Al", "Al", "Al", "Al", "Al", "Al", "Al", "Al", "N", "N", "N", "N", "N", "N", "N", "N", "Al", "Al", "Al", "Al", "Al", "Al", "Al", "Al", "N", "N", "N", "N", "N", "N", "N", "N", "Al", "Al", "Al", "Al", "Al", "Al", "Al", "Al", "N", "N", "N", "N", "N", "N", "N", "N", "Al", "Al", "Al", "Al", "Al", "Al", "Al", "Al", "N", "N", "N", "N", "N", "N", "N", "N", "Al", "Al", "Al", "Al", "Al", "Al", "Al", "Al", "N", "N", "N", "N", "N", "N", "N", "N", "Al", "Al", "Al", "Al", "Al", "Al", "Al", "Al", "N", "N", "N", "N", "N", "N", "N", "N", "Al", "Al", "Al", "Al", "Al", "Al", "Al", "Al", "N", "N", "N", "N", "N", "N", "N", "N", "Al", "Al", "Al", "Al", "Al", "Al", "Al", "Al", "Ni", "Ni", "Ni", "Ti", "Ti", "Ni", "Ni", "Ni", "Ti", "Ni", "Ti", "Ti", "Ti", "Ni", "Ni", "Ni", "Ti", "Ti", "Ti", "Ti", "Ti", "Ni", "Ni", "Ni", "Ni", "Ni", "Ni", "Ti", "Ti", "Ti", "Ti", "Ti", "Ti", "Ni", "Ni", "Ni", "Ni", "Ni", "Ni", "Ti", "Ti", "Ti", "Ti", "Ti", "Ti", "Ni", "Ni", "Ni"], "cartesian_positions_angstrom": [[-2.725, -5.686, -15.542], [-4.538, -3.858, -15.494], [-1.36, -7.585, -14.986], [-1.484, -0.244, -15.175], [0.58, -8.946, -14.529], [0.55, -1.889, -15.032], [-4.567, 0.251, -14.59], [-1.678, -3.412, -14.932], [1.502, -6.584, -14.462], [-3.251, -8.723, -14.028], [-3.226, -1.878, -13.973], [-1.583, -5.74, -13.425], [-3.652, -4.48, -13.315], [0.179, -4.121, -13.547], [-1.108, -8.402, -12.664], [-0.862, -1.495, -13.155], [1.359, -8.279, -12.309], [-4.884, -2.473, -12.36], [-2.812, 0.12, -12.343], [-3.021, -10.314, -12.193], [-2.938, -6.833, -11.866], [0.245, -6.007, -12.042], [-1.815, -3.318, -12.15], [1.578, -7.994, -10.309], [-1.593, -2.786, -10.239], [-1.626, -7.976, -10.412], [-3.084, -0.01, -10.359], [-4.675, -2.69, -10.325], [-3.088, -5.464, -10.228], [-3.071, -10.717, -10.252], [0.031, -5.408, -10.173], [-0.021, -8.917, -9.829], [-1.534, -0.934, -9.744], [-3.115, -8.926, -9.646], [-4.629, -0.893, -9.689], [0.008, -3.597, -9.652], [1.58, -6.275, -9.536], [-3.168, -3.652, -9.644], [-1.523, -6.261, -9.556], [-0.012, -8.954, -7.882], [-1.55, -0.903, -7.842], [-3.106, -8.954, -7.786], [1.555, -6.281, -7.702], [0.003, -3.586, -7.776], [-4.648, -0.9, -7.812], [-3.125, -3.605, -7.773], [-1.543, -6.28, -7.716], [-3.097, 0.011, -7.219], [0.0, -0.008, -7.198], [1.534, -8.091, -7.161], [-1.562, -2.686, -7.185], [-1.543, -8.086, -7.156], [-4.661, -2.683, -7.159], [0.004, -5.367, -7.121], [-3.102, -5.382, -7.116], [-1.549, -8.08, -5.279], [-3.104, -5.38, -5.253], [-4.659, -2.686, -5.28], [1.546, -8.082, -5.282], [0.001, -5.375, -5.256], [-1.557, -2.686, -5.295], [-3.103, 0.004, -5.317], [-0.0, -0.004, -5.306], [-3.107, -8.974, -4.675], [1.552, -6.283, -4.664], [-0.003, -3.578, -4.666], [-0.001, -8.976, -4.666], [-1.55, -6.282, -4.662], [-3.106, -3.582, -4.666], [-4.656, -0.891, -4.681], [-1.554, -0.894, -4.682], [-3.106, -8.966, -2.781], [1.553, -6.276, -2.781], [0.0, -3.586, -2.781], [0.0, -8.966, -2.781], [-1.553, -6.276, -2.781], [-3.106, -3.586, -2.781], [-4.659, -0.897, -2.781], [-1.553, -0.897, -2.781], [-1.553, -8.069, -2.193], [-3.106, -5.38, -2.193], [-4.659, -2.69, -2.193], [1.553, -8.069, -2.193], [0.0, -5.38, -2.193], [-1.553, -2.69, -2.193], [-3.106, 0.0, -2.193], [0.0, 0.0, -2.193], [-1.553, -8.069, -0.294], [-3.106, -5.38, -0.294], [-4.659, -2.69, -0.294], [1.553, -8.069, -0.294], [0.0, -5.38, -0.294], [-1.553, -2.69, -0.294], [-3.106, 0.0, -0.294], [0.0, 0.0, -0.294], [-3.106, -8.966, 0.294], [1.553, -6.276, 0.294], [0.0, -3.586, 0.294], [0.0, -8.966, 0.294], [-1.553, -6.276, 0.294], [-3.106, -3.586, 0.294], [-4.659, -0.897, 0.294], [-1.553, -0.897, 0.294], [-3.106, -8.966, 2.193], [1.553, -6.276, 2.193], [0.0, -3.586, 2.193], [0.0, -8.966, 2.193], [-1.553, -6.276, 2.193], [-3.106, -3.586, 2.193], [-4.659, -0.897, 2.193], [-1.553, -0.897, 2.193], [-1.553, -8.069, 2.781], [-3.106, -5.38, 2.781], [-4.659, -2.69, 2.781], [1.553, -8.069, 2.781], [0.0, -5.38, 2.781], [-1.553, -2.69, 2.781], [-3.106, 0.0, 2.781], [0.0, 0.0, 2.781], [-1.556, -8.063, 4.688], [-3.099, -5.386, 4.695], [-4.661, -2.694, 4.69], [1.545, -8.063, 4.702], [0.003, -5.381, 4.691], [-1.547, -2.694, 4.683], [-3.107, 0.004, 4.68], [-0.002, 0.002, 4.682], [-3.106, -8.963, 5.253], [1.554, -6.264, 5.279], [-0.001, -3.594, 5.274], [-0.014, -8.965, 5.263], [-1.542, -6.275, 5.28], [-3.1, -3.589, 5.256], [-4.658, -0.895, 5.247], [-1.556, -0.899, 5.247], [-4.655, -0.891, 7.15], [-3.094, -3.585, 7.155], [-1.561, -0.899, 7.148], [-3.113, -8.965, 7.162], [-0.001, -3.6, 7.201], [-0.032, -8.966, 7.187], [1.562, -6.256, 7.215], [-1.524, -6.276, 7.212], [1.539, -8.074, 7.689], [-4.644, -2.685, 7.705], [-0.008, -0.012, 7.702], [-3.103, -0.01, 7.724], [-1.558, -2.681, 7.742], [-3.071, -5.358, 7.757], [-1.587, -8.065, 7.771], [0.012, -5.376, 7.817], [-4.636, -2.655, 9.594], [1.505, -8.095, 9.583], [-0.016, -0.04, 9.598], [-1.565, -2.68, 9.652], [-3.029, -5.344, 9.664], [-3.088, -0.01, 9.666], [-1.647, -8.075, 9.736], [0.065, -5.377, 9.864], [-0.047, -8.94, 10.156], [1.686, -6.35, 10.196], [0.03, -3.494, 10.234], [-4.671, -0.886, 10.215], [-3.249, -9.05, 10.249], [-3.127, -3.539, 10.31], [-1.526, -0.918, 10.347], [-1.567, -6.291, 10.455], [-0.094, -10.42, 11.944], [-3.417, -6.497, 12.425], [-0.411, -2.657, 12.487], [0.648, -5.23, 12.44], [-1.841, -8.84, 12.603], [2.293, -10.456, 12.629], [-4.225, -3.299, 12.646], [-2.465, -1.715, 12.796], [1.232, -8.237, 12.956], [-1.059, -6.633, 13.033], [-2.115, -4.411, 13.097], [-4.946, -1.034, 13.18], [0.238, -10.494, 14.522], [-4.108, -4.913, 14.55], [-0.948, -1.262, 14.584], [-0.946, -8.406, 14.766], [-2.909, -7.005, 14.81], [0.174, -3.444, 14.71], [-2.954, -9.905, 15.221], [-3.016, -2.687, 15.14], [0.168, -6.329, 15.292], [-1.801, -4.808, 15.58], [1.38, -8.376, 15.611], [-4.899, -1.209, 15.624], [1.418, -10.543, 16.893], [-4.83, -3.418, 16.835], [-1.677, -6.951, 17.062], [-0.687, -1.988, 17.0], [-3.743, -5.587, 17.047], [-0.586, -9.13, 17.12], [-3.556, -1.262, 17.615], [-0.52, -4.886, 17.723], [-3.566, -8.464, 17.786], [-2.53, -3.527, 17.79], [0.656, -7.011, 18.029], [-2.479, -10.638, 17.848], [0.712, -9.262, 19.227], [-5.561, -2.142, 18.994], [-2.457, -5.651, 19.319], [-1.195, -0.603, 19.551], [-4.524, -4.28, 19.354], [-1.181, -7.783, 19.712], [-1.185, -10.715, 20.136], [-1.258, -3.568, 20.113], [-4.304, -7.09, 20.362], [-3.22, -2.16, 19.812], [-0.126, -5.709, 20.3], [-3.177, -9.261, 20.124]]}, "structure_relaxed_in_r2scan": {"lattice_angstrom": [[-6.212, 0.0, 0.0], [3.106, -10.759, 0.0], [-0.743, 1.601, 36.968]], "species": ["Ni", "Ti", "Ti", "Ti", "Ni", "Ni", "Ti", "Ti", "Ti", "Ni", "Ni", "Ni", "Ni", "Ni", "Ni", "Ni", "Ni", "Ti", "Ti", "Ti", "Ti", "Ti", "Ti", "N", "N", "N", "N", "N", "N", "N", "N", "Al", "Al", "Al", "Al", "Al", "Al", "Al", "Al", "N", "N", "N", "N", "N", "N", "N", "N", "Al", "Al", "Al", "Al", "Al", "Al", "Al", "Al", "N", "N", "N", "N", "N", "N", "N", "N", "Al", "Al", "Al", "Al", "Al", "Al", "Al", "Al", "N", "N", "N", "N", "N", "N", "N", "N", "Al", "Al", "Al", "Al", "Al", "Al", "Al", "Al", "N", "N", "N", "N", "N", "N", "N", "N", "Al", "Al", "Al", "Al", "Al", "Al", "Al", "Al", "N", "N", "N", "N", "N", "N", "N", "N", "Al", "Al", "Al", "Al", "Al", "Al", "Al", "Al", "N", "N", "N", "N", "N", "N", "N", "N", "Al", "Al", "Al", "Al", "Al", "Al", "Al", "Al", "N", "N", "N", "N", "N", "N", "N", "N", "Al", "Al", "Al", "Al", "Al", "Al", "Al", "Al", "N", "N", "N", "N", "N", "N", "N", "N", "Al", "Al", "Al", "Al", "Al", "Al", "Al", "Al", "Ni", "Ni", "Ni", "Ti", "Ti", "Ni", "Ni", "Ni", "Ti", "Ni", "Ti", "Ti", "Ti", "Ni", "Ni", "Ni", "Ti", "Ti", "Ti", "Ti", "Ti", "Ni", "Ni", "Ni", "Ni", "Ni", "Ni", "Ti", "Ti", "Ti", "Ti", "Ti", "Ti", "Ni", "Ni", "Ni", "Ni", "Ni", "Ni", "Ti", "Ti", "Ti", "Ti", "Ti", "Ti", "Ni", "Ni", "Ni"], "cartesian_positions_angstrom": [[-2.731, -5.597, -15.52], [-4.528, -3.843, -15.45], [-1.421, -7.549, -15.019], [-1.411, -0.237, -15.191], [0.578, -8.935, -14.691], [0.583, -1.852, -15.009], [-4.545, 0.326, -14.6], [-1.664, -3.379, -14.895], [1.572, -6.669, -14.44], [-3.276, -8.804, -14.05], [-3.231, -1.836, -13.984], [-1.519, -5.736, -13.428], [-3.605, -4.478, -13.324], [0.197, -4.091, -13.556], [-1.111, -8.344, -12.797], [-0.848, -1.448, -13.14], [1.343, -8.309, -12.331], [-4.864, -2.461, -12.338], [-2.788, 0.131, -12.332], [-2.936, -10.349, -12.155], [-2.921, -6.857, -11.869], [0.304, -5.964, -12.045], [-1.775, -3.257, -12.129], [1.569, -8.004, -10.281], [-1.596, -2.784, -10.203], [-1.632, -7.982, -10.298], [-3.076, 0.008, -10.352], [-4.671, -2.681, -10.302], [-3.09, -5.464, -10.195], [-3.068, -10.709, -10.217], [0.043, -5.411, -10.152], [-0.029, -8.902, -9.82], [-1.523, -0.932, -9.76], [-3.124, -8.914, -9.632], [-4.618, -0.886, -9.697], [0.013, -3.601, -9.663], [1.586, -6.287, -9.534], [-3.169, -3.662, -9.65], [-1.523, -6.259, -9.556], [-0.011, -8.958, -7.842], [-1.553, -0.902, -7.825], [-3.117, -8.956, -7.748], [1.557, -6.285, -7.678], [0.005, -3.586, -7.759], [-4.645, -0.897, -7.796], [-3.128, -3.604, -7.754], [-1.541, -6.273, -7.688], [-3.095, 0.012, -7.22], [-0.002, -0.008, -7.208], [1.53, -8.091, -7.157], [-1.563, -2.686, -7.201], [-1.546, -8.082, -7.167], [-4.662, -2.681, -7.169], [0.007, -5.366, -7.129], [-3.101, -5.38, -7.126], [-1.551, -8.077, -5.269], [-3.104, -5.378, -5.244], [-4.66, -2.683, -5.273], [1.545, -8.079, -5.263], [0.002, -5.371, -5.246], [-1.557, -2.686, -5.29], [-3.103, 0.003, -5.302], [-0.0, -0.006, -5.296], [-3.108, -8.974, -4.684], [1.552, -6.28, -4.673], [-0.004, -3.576, -4.677], [-0.003, -8.974, -4.674], [-1.55, -6.28, -4.673], [-3.106, -3.581, -4.677], [-4.657, -0.891, -4.689], [-1.554, -0.896, -4.691], [-3.106, -8.966, -2.781], [1.553, -6.276, -2.781], [0.0, -3.586, -2.781], [0.0, -8.966, -2.781], [-1.553, -6.276, -2.781], [-3.106, -3.586, -2.781], [-4.659, -0.897, -2.781], [-1.553, -0.897, -2.781], [-1.553, -8.069, -2.193], [-3.106, -5.38, -2.193], [-4.659, -2.69, -2.193], [1.553, -8.069, -2.193], [0.0, -5.38, -2.193], [-1.553, -2.69, -2.193], [-3.106, 0.0, -2.193], [0.0, 0.0, -2.193], [-1.553, -8.069, -0.294], [-3.106, -5.38, -0.294], [-4.659, -2.69, -0.294], [1.553, -8.069, -0.294], [0.0, -5.38, -0.294], [-1.553, -2.69, -0.294], [-3.106, 0.0, -0.294], [0.0, 0.0, -0.294], [-3.106, -8.966, 0.294], [1.553, -6.276, 0.294], [0.0, -3.586, 0.294], [0.0, -8.966, 0.294], [-1.553, -6.276, 0.294], [-3.106, -3.586, 0.294], [-4.659, -0.897, 0.294], [-1.553, -0.897, 0.294], [-3.106, -8.966, 2.193], [1.553, -6.276, 2.193], [0.0, -3.586, 2.193], [0.0, -8.966, 2.193], [-1.553, -6.276, 2.193], [-3.106, -3.586, 2.193], [-4.659, -0.897, 2.193], [-1.553, -0.897, 2.193], [-1.553, -8.069, 2.781], [-3.106, -5.38, 2.781], [-4.659, -2.69, 2.781], [1.553, -8.069, 2.781], [0.0, -5.38, 2.781], [-1.553, -2.69, 2.781], [-3.106, 0.0, 2.781], [0.0, 0.0, 2.781], [-1.556, -8.063, 4.676], [-3.095, -5.385, 4.689], [-4.66, -2.696, 4.681], [1.548, -8.063, 4.69], [0.005, -5.38, 4.685], [-1.546, -2.695, 4.676], [-3.106, 0.002, 4.67], [0.0, 0.003, 4.671], [-3.104, -8.964, 5.264], [1.557, -6.266, 5.288], [0.001, -3.594, 5.29], [-0.013, -8.966, 5.267], [-1.538, -6.278, 5.293], [-3.1, -3.589, 5.269], [-4.658, -0.899, 5.256], [-1.554, -0.9, 5.253], [-4.657, -0.899, 7.142], [-3.094, -3.586, 7.159], [-1.557, -0.901, 7.137], [-3.111, -8.967, 7.159], [0.001, -3.601, 7.207], [-0.031, -8.968, 7.166], [1.57, -6.26, 7.202], [-1.518, -6.282, 7.21], [1.536, -8.078, 7.709], [-4.642, -2.683, 7.748], [-0.006, -0.014, 7.727], [-3.103, -0.01, 7.737], [-1.559, -2.676, 7.77], [-3.064, -5.364, 7.78], [-1.579, -8.074, 7.802], [0.021, -5.382, 7.848], [-4.637, -2.652, 9.628], [1.495, -8.092, 9.579], [-0.012, -0.032, 9.603], [-1.573, -2.664, 9.666], [-3.022, -5.349, 9.667], [-3.091, -0.006, 9.63], [-1.636, -8.088, 9.745], [0.072, -5.377, 9.847], [-0.036, -8.96, 10.217], [1.69, -6.356, 10.225], [0.015, -3.49, 10.254], [-4.657, -0.863, 10.264], [-3.258, -9.04, 10.257], [-3.121, -3.548, 10.345], [-1.54, -0.886, 10.352], [-1.556, -6.296, 10.47], [-0.074, -10.373, 12.127], [-3.434, -6.503, 12.452], [-0.438, -2.725, 12.506], [0.645, -5.193, 12.45], [-1.886, -8.808, 12.603], [2.304, -10.437, 12.677], [-4.218, -3.256, 12.748], [-2.454, -1.691, 12.806], [1.212, -8.184, 13.014], [-1.059, -6.644, 13.024], [-2.137, -4.47, 13.139], [-5.015, -1.011, 13.193], [0.258, -10.503, 14.603], [-4.132, -4.932, 14.571], [-0.939, -1.26, 14.633], [-0.951, -8.421, 14.768], [-2.907, -7.004, 14.85], [0.151, -3.436, 14.741], [-2.981, -9.893, 15.263], [-3.045, -2.68, 15.088], [0.148, -6.329, 15.289], [-1.823, -4.802, 15.63], [1.357, -8.363, 15.678], [-4.885, -1.205, 15.633], [1.399, -10.55, 16.938], [-4.842, -3.424, 16.857], [-1.685, -6.956, 17.062], [-0.67, -1.976, 17.028], [-3.734, -5.577, 17.078], [-0.604, -9.141, 17.129], [-3.58, -1.264, 17.642], [-0.551, -4.881, 17.749], [-3.583, -8.446, 17.805], [-2.532, -3.491, 17.83], [0.642, -7.014, 18.009], [-2.488, -10.629, 17.878], [0.704, -9.275, 19.214], [-5.571, -2.134, 19.014], [-2.497, -5.669, 19.291], [-1.193, -0.62, 19.602], [-4.52, -4.25, 19.401], [-1.194, -7.78, 19.685], [-1.199, -10.685, 20.137], [-1.313, -3.568, 20.151], [-4.345, -7.063, 20.314], [-3.259, -2.118, 19.867], [-0.167, -5.707, 20.25], [-3.193, -9.265, 20.152]]}}, {"contact_face": "(110)", "contact_strains_percent": [-1.6, -4.8], "area_angstrom2": 66.8, "formula": "Al72N72Ni35Ti35", "electron_barrier_eV": 2.72, "hole_barrier_eV": 2.89, "interface_energy_J_per_m2": 1.94, "rough_electron_barrier_at_the_opposite_face_eV": 2.23, "k_mesh": [4, 4, 1], "largest_force_eV_per_angstrom": 0.06, "relaxation_settled": true, "thickest_mixed_layer_angstrom": 0.0, "contact_atoms": 70, "contact_atoms_over_3.6_angstrom_from_the_semiconductors": 48, "structure_from_the_learned_potential": {"lattice_angstrom": [[-6.212, 0.0, 0.0], [3.106, -10.759, 0.0], [1.695, -2.417, 36.813]], "species": ["Ni", "Ni", "Ti", "Ti", "Ni", "Ti", "Ti", "Ti", "Ti", "Ni", "Ni", "Ni", "Ni", "Ni", "Ni", "Ni", "Ti", "Ti", "Ni", "Ti", "Ti", "Ti", "Ti", "N", "N", "N", "N", "N", "N", "N", "N", "Al", "Al", "Al", "Al", "Al", "Al", "Al", "Al", "N", "N", "N", "N", "N", "N", "N", "N", "Al", "Al", "Al", "Al", "Al", "Al", "Al", "Al", "N", "N", "N", "N", "N", "N", "N", "N", "Al", "Al", "Al", "Al", "Al", "Al", "Al", "Al", "N", "N", "N", "N", "N", "N", "N", "N", "Al", "Al", "Al", "Al", "Al", "Al", "Al", "Al", "N", "N", "N", "N", "N", "N", "N", "N", "Al", "Al", "Al", "Al", "Al", "Al", "Al", "Al", "N", "N", "N", "N", "N", "N", "N", "N", "Al", "Al", "Al", "Al", "Al", "Al", "Al", "Al", "N", "N", "N", "N", "N", "N", "N", "N", "Al", "Al", "Al", "Al", "Al", "Al", "Al", "Al", "N", "N", "N", "N", "N", "N", "N", "N", "Al", "Al", "Al", "Al", "Al", "Al", "Al", "Al", "N", "N", "N", "N", "N", "N", "N", "N", "Al", "Al", "Al", "Al", "Al", "Al", "Al", "Al", "Ni", "Ni", "Ti", "Ti", "Ni", "Ni", "Ni", "Ti", "Ti", "Ni", "Ti", "Ti", "Ti", "Ni", "Ni", "Ni", "Ti", "Ti", "Ti", "Ti", "Ni", "Ni", "Ni", "Ni", "Ni", "Ni", "Ti", "Ti", "Ti", "Ti", "Ti", "Ti", "Ni", "Ni", "Ni", "Ni", "Ni", "Ni", "Ti", "Ti", "Ti", "Ti", "Ti", "Ti", "Ni", "Ni", "Ni"], "cartesian_positions_angstrom": [[-1.4, -0.479, -14.948], [-1.964, -7.665, -15.087], [2.222, -8.996, -15.412], [-3.559, -2.001, -15.307], [1.222, -4.037, -14.807], [-0.749, -5.562, -14.854], [-0.778, -9.837, -14.822], [-3.84, -6.153, -14.475], [-0.743, -2.726, -14.435], [-5.229, -1.052, -13.87], [-2.702, -4.01, -13.946], [0.34, -7.614, -14.179], [0.993, -9.829, -13.172], [-2.781, -1.578, -13.135], [-2.772, -9.44, -13.295], [0.554, -5.52, -12.639], [-4.593, -3.087, -12.353], [-1.517, -7.554, -12.438], [-3.146, -5.663, -12.177], [1.786, -7.873, -12.201], [-3.923, 0.201, -12.008], [-0.644, -0.693, -12.155], [-1.36, -4.129, -11.881], [-0.044, -5.295, -10.431], [-4.644, -2.706, -10.306], [-1.526, -2.723, -10.288], [-3.049, -5.322, -10.232], [-1.503, -8.076, -10.393], [1.576, -8.05, -10.255], [-0.048, -0.088, -10.273], [-3.184, -0.019, -10.161], [1.552, -6.198, -9.767], [-3.076, -8.998, -9.743], [-3.102, -3.561, -9.625], [-1.534, -6.278, -9.697], [0.026, -8.945, -9.662], [0.042, -3.565, -9.613], [-1.629, -0.949, -9.592], [-4.719, -0.965, -9.581], [1.546, -6.257, -7.848], [-3.09, -8.973, -7.838], [-3.106, -3.573, -7.757], [-1.536, -6.284, -7.813], [0.009, -3.59, -7.757], [0.003, -8.959, -7.788], [-1.57, -0.909, -7.743], [-4.682, -0.918, -7.73], [1.567, -8.055, -7.213], [-3.105, -5.388, -7.197], [0.008, -5.394, -7.167], [-1.551, -8.071, -7.18], [-1.551, -2.699, -7.133], [3.091, -10.75, -7.156], [-0.016, -10.751, -7.155], [-4.657, -2.7, -7.116], [-1.555, -8.07, -5.294], [-3.104, -5.386, -5.302], [-4.659, -2.694, -5.253], [1.558, -8.066, -5.312], [0.002, -5.385, -5.285], [-1.551, -2.693, -5.263], [-3.11, 0.004, -5.276], [-0.007, 0.007, -5.277], [-3.108, -8.96, -4.674], [1.557, -6.28, -4.677], [-0.001, -3.593, -4.661], [0.004, -8.96, -4.679], [-1.554, -6.279, -4.676], [-3.104, -3.596, -4.666], [-4.663, -0.892, -4.666], [-1.557, -0.894, -4.667], [-3.106, -8.966, -2.781], [1.553, -6.276, -2.781], [0.0, -3.586, -2.781], [0.0, -8.966, -2.781], [-1.553, -6.276, -2.781], [-3.106, -3.586, -2.781], [-4.659, -0.897, -2.781], [-1.553, -0.897, -2.781], [-1.553, -8.069, -2.193], [-3.106, -5.38, -2.193], [-4.659, -2.69, -2.193], [1.553, -8.069, -2.193], [0.0, -5.38, -2.193], [-1.553, -2.69, -2.193], [-3.106, 0.0, -2.193], [0.0, 0.0, -2.193], [-1.553, -8.069, -0.294], [-3.106, -5.38, -0.294], [-4.659, -2.69, -0.294], [1.553, -8.069, -0.294], [0.0, -5.38, -0.294], [-1.553, -2.69, -0.294], [-3.106, 0.0, -0.294], [0.0, 0.0, -0.294], [-3.106, -8.966, 0.294], [1.553, -6.276, 0.294], [0.0, -3.586, 0.294], [0.0, -8.966, 0.294], [-1.553, -6.276, 0.294], [-3.106, -3.586, 0.294], [-4.659, -0.897, 0.294], [-1.553, -0.897, 0.294], [-3.106, -8.966, 2.193], [1.553, -6.276, 2.193], [0.0, -3.586, 2.193], [0.0, -8.966, 2.193], [-1.553, -6.276, 2.193], [-3.106, -3.586, 2.193], [-4.659, -0.897, 2.193], [-1.553, -0.897, 2.193], [-1.553, -8.069, 2.781], [-3.106, -5.38, 2.781], [-4.659, -2.69, 2.781], [1.553, -8.069, 2.781], [0.0, -5.38, 2.781], [-1.553, -2.69, 2.781], [-3.106, 0.0, 2.781], [0.0, 0.0, 2.781], [-1.557, -8.061, 4.681], [-3.101, -5.376, 4.698], [-4.662, -2.703, 4.687], [1.552, -8.063, 4.686], [-0.001, -5.376, 4.696], [-1.554, -2.696, 4.689], [-3.101, -0.001, 4.692], [-0.002, 0.001, 4.688], [-3.106, -8.958, 5.25], [1.554, -6.267, 5.265], [-0.006, -3.587, 5.285], [-0.006, -8.955, 5.242], [-1.549, -6.272, 5.278], [-3.106, -3.584, 5.282], [-4.66, -0.912, 5.238], [-1.548, -0.912, 5.258], [-4.657, -0.917, 7.132], [-0.018, -8.95, 7.146], [1.56, -6.265, 7.177], [-3.106, -8.955, 7.167], [-1.538, -0.92, 7.184], [-1.54, -6.277, 7.207], [-0.015, -3.582, 7.216], [-3.109, -3.577, 7.209], [-0.007, -10.758, 7.642], [-6.185, -0.001, 7.671], [1.536, -8.063, 7.71], [0.018, -5.374, 7.776], [-3.1, -5.373, 7.758], [-1.559, -8.068, 7.754], [-4.67, -2.685, 7.786], [-1.565, -2.706, 7.814], [0.009, -10.751, 9.507], [-3.042, -10.749, 9.575], [1.502, -8.081, 9.611], [0.048, -5.369, 9.698], [-3.075, -5.38, 9.663], [-4.69, -2.664, 9.704], [-1.585, -8.08, 9.748], [-1.596, -2.678, 9.848], [-1.533, -0.799, 10.061], [-3.19, -8.971, 10.182], [-1.522, -6.254, 10.244], [-0.009, -9.036, 10.24], [-4.582, -0.857, 10.249], [1.62, -6.313, 10.296], [-3.203, -3.63, 10.383], [0.029, -3.605, 10.444], [3.043, -10.681, 11.906], [0.037, -5.976, 12.151], [-1.644, -8.231, 12.378], [-1.921, -1.913, 12.495], [-4.276, -4.279, 12.624], [-0.694, -10.638, 12.517], [-3.958, -6.9, 12.725], [1.34, -9.115, 12.816], [-2.169, -5.404, 13.055], [-0.451, -3.753, 12.964], [-4.898, -2.034, 13.007], [-2.796, -10.464, 14.34], [0.196, -6.784, 14.401], [-0.825, -8.993, 14.464], [-0.842, -1.891, 14.585], [-4.037, -5.439, 14.802], [-2.852, -3.276, 14.784], [-2.873, -0.376, 14.912], [-2.841, -7.562, 15.07], [0.285, -3.94, 15.293], [1.485, -9.074, 15.401], [-1.656, -5.494, 15.64], [-4.787, -1.829, 15.503], [-1.615, -10.35, 16.66], [1.568, -6.868, 16.813], [-1.56, -3.264, 16.926], [-0.562, -1.017, 16.876], [-0.477, -8.212, 16.836], [-3.602, -4.669, 17.142], [-3.47, -8.918, 17.607], [-0.27, -5.404, 17.701], [-3.468, -1.704, 17.542], [0.679, -10.251, 17.67], [-2.322, -6.799, 17.893], [0.759, -3.12, 17.806], [-5.469, -0.792, 18.898], [0.763, -8.036, 19.036], [-2.195, -4.556, 19.104], [-1.032, -2.392, 19.472], [-1.176, -9.495, 19.393], [-4.145, -6.051, 19.628], [1.786, -10.202, 19.985], [-1.081, -6.715, 20.18], [-4.102, -3.07, 20.11], [-3.175, -0.907, 19.815], [-3.153, -8.158, 20.101], [0.169, -4.534, 19.967]]}, "structure_relaxed_in_r2scan": {"lattice_angstrom": [[-6.212, 0.0, 0.0], [3.106, -10.759, 0.0], [1.698, -2.375, 36.811]], "species": ["Ni", "Ni", "Ti", "Ti", "Ni", "Ti", "Ti", "Ti", "Ti", "Ni", "Ni", "Ni", "Ni", "Ni", "Ni", "Ni", "Ti", "Ti", "Ni", "Ti", "Ti", "Ti", "Ti", "N", "N", "N", "N", "N", "N", "N", "N", "Al", "Al", "Al", "Al", "Al", "Al", "Al", "Al", "N", "N", "N", "N", "N", "N", "N", "N", "Al", "Al", "Al", "Al", "Al", "Al", "Al", "Al", "N", "N", "N", "N", "N", "N", "N", "N", "Al", "Al", "Al", "Al", "Al", "Al", "Al", "Al", "N", "N", "N", "N", "N", "N", "N", "N", "Al", "Al", "Al", "Al", "Al", "Al", "Al", "Al", "N", "N", "N", "N", "N", "N", "N", "N", "Al", "Al", "Al", "Al", "Al", "Al", "Al", "Al", "N", "N", "N", "N", "N", "N", "N", "N", "Al", "Al", "Al", "Al", "Al", "Al", "Al", "Al", "N", "N", "N", "N", "N", "N", "N", "N", "Al", "Al", "Al", "Al", "Al", "Al", "Al", "Al", "N", "N", "N", "N", "N", "N", "N", "N", "Al", "Al", "Al", "Al", "Al", "Al", "Al", "Al", "N", "N", "N", "N", "N", "N", "N", "N", "Al", "Al", "Al", "Al", "Al", "Al", "Al", "Al", "Ni", "Ni", "Ti", "Ti", "Ni", "Ni", "Ni", "Ti", "Ti", "Ni", "Ti", "Ti", "Ti", "Ni", "Ni", "Ni", "Ti", "Ti", "Ti", "Ti", "Ni", "Ni", "Ni", "Ni", "Ni", "Ni", "Ti", "Ti", "Ti", "Ti", "Ti", "Ti", "Ni", "Ni", "Ni", "Ni", "Ni", "Ni", "Ti", "Ti", "Ti", "Ti", "Ti", "Ti", "Ni", "Ni", "Ni"], "cartesian_positions_angstrom": [[-1.392, -0.49, -14.939], [-1.956, -7.694, -15.081], [2.256, -9.03, -15.427], [-3.556, -2.052, -15.312], [1.23, -4.07, -14.759], [-0.76, -5.568, -14.828], [-0.766, -9.877, -14.79], [-3.849, -6.206, -14.464], [-0.702, -2.724, -14.416], [-5.221, -1.004, -13.886], [-2.701, -4.007, -13.882], [0.314, -7.624, -14.108], [0.97, -9.852, -13.164], [-2.803, -1.516, -13.15], [-2.838, -9.442, -13.289], [0.518, -5.492, -12.601], [-4.619, -3.02, -12.334], [-1.564, -7.543, -12.453], [-3.155, -5.702, -12.148], [1.763, -7.876, -12.176], [-3.966, 0.221, -11.981], [-0.63, -0.781, -12.159], [-1.332, -4.009, -11.91], [-0.03, -5.294, -10.369], [-4.641, -2.707, -10.28], [-1.515, -2.703, -10.24], [-3.052, -5.324, -10.185], [-1.512, -8.071, -10.377], [1.574, -8.052, -10.227], [-0.048, -0.095, -10.257], [-3.198, -0.01, -10.139], [1.554, -6.196, -9.761], [-3.069, -9.006, -9.753], [-3.094, -3.561, -9.63], [-1.528, -6.269, -9.711], [0.013, -8.938, -9.666], [0.047, -3.569, -9.604], [-1.632, -0.929, -9.594], [-4.726, -0.966, -9.58], [1.55, -6.257, -7.817], [-3.088, -8.974, -7.817], [-3.104, -3.568, -7.738], [-1.533, -6.283, -7.792], [0.01, -3.588, -7.727], [0.002, -8.957, -7.77], [-1.572, -0.901, -7.722], [-4.684, -0.917, -7.71], [1.568, -8.054, -7.222], [-3.1, -5.385, -7.209], [0.009, -5.394, -7.172], [-1.551, -8.067, -7.186], [-1.55, -2.693, -7.14], [3.09, -10.747, -7.161], [-0.019, -10.748, -7.164], [-4.654, -2.699, -7.118], [-1.555, -8.068, -5.283], [-3.102, -5.383, -5.293], [-4.657, -2.692, -5.241], [1.56, -8.064, -5.301], [0.003, -5.383, -5.273], [-1.55, -2.69, -5.254], [-3.112, 0.007, -5.268], [-0.006, 0.008, -5.267], [-3.108, -8.96, -4.682], [1.559, -6.278, -4.687], [0.0, -3.593, -4.67], [0.004, -8.958, -4.688], [-1.553, -6.278, -4.685], [-3.102, -3.595, -4.674], [-4.663, -0.891, -4.674], [-1.558, -0.892, -4.676], [-3.106, -8.966, -2.781], [1.553, -6.276, -2.781], [0.0, -3.586, -2.781], [0.0, -8.966, -2.781], [-1.553, -6.276, -2.781], [-3.106, -3.586, -2.781], [-4.659, -0.897, -2.781], [-1.553, -0.897, -2.781], [-1.553, -8.069, -2.193], [-3.106, -5.38, -2.193], [-4.659, -2.69, -2.193], [1.553, -8.069, -2.193], [0.0, -5.38, -2.193], [-1.553, -2.69, -2.193], [-3.106, 0.0, -2.193], [0.0, 0.0, -2.193], [-1.553, -8.069, -0.294], [-3.106, -5.38, -0.294], [-4.659, -2.69, -0.294], [1.553, -8.069, -0.294], [0.0, -5.38, -0.294], [-1.553, -2.69, -0.294], [-3.106, 0.0, -0.294], [0.0, 0.0, -0.294], [-3.106, -8.966, 0.294], [1.553, -6.276, 0.294], [0.0, -3.586, 0.294], [0.0, -8.966, 0.294], [-1.553, -6.276, 0.294], [-3.106, -3.586, 0.294], [-4.659, -0.897, 0.294], [-1.553, -0.897, 0.294], [-3.106, -8.966, 2.193], [1.553, -6.276, 2.193], [0.0, -3.586, 2.193], [0.0, -8.966, 2.193], [-1.553, -6.276, 2.193], [-3.106, -3.586, 2.193], [-4.659, -0.897, 2.193], [-1.553, -0.897, 2.193], [-1.553, -8.069, 2.781], [-3.106, -5.38, 2.781], [-4.659, -2.69, 2.781], [1.553, -8.069, 2.781], [0.0, -5.38, 2.781], [-1.553, -2.69, 2.781], [-3.106, 0.0, 2.781], [0.0, 0.0, 2.781], [-1.556, -8.06, 4.67], [-3.101, -5.375, 4.688], [-4.665, -2.703, 4.681], [1.551, -8.062, 4.677], [-0.003, -5.376, 4.686], [-1.556, -2.696, 4.68], [-3.102, -0.0, 4.68], [-0.002, 0.002, 4.678], [-3.104, -8.957, 5.259], [1.553, -6.266, 5.276], [-0.01, -3.588, 5.297], [-0.008, -8.956, 5.254], [-1.55, -6.274, 5.289], [-3.107, -3.584, 5.294], [-4.659, -0.91, 5.248], [-1.55, -0.912, 5.268], [-4.656, -0.916, 7.127], [-0.018, -8.954, 7.143], [1.558, -6.263, 7.17], [-3.104, -8.955, 7.156], [-1.542, -0.918, 7.172], [-1.544, -6.28, 7.2], [-0.024, -3.586, 7.212], [-3.112, -3.578, 7.205], [-0.007, -10.758, 7.68], [-6.187, -0.0, 7.693], [1.539, -8.062, 7.728], [0.014, -5.38, 7.808], [-3.101, -5.375, 7.785], [-1.559, -8.07, 7.788], [-4.678, -2.686, 7.797], [-1.57, -2.698, 7.844], [0.016, -10.748, 9.532], [-3.038, -10.745, 9.566], [1.517, -8.074, 9.604], [0.042, -5.377, 9.707], [-3.075, -5.376, 9.673], [-4.701, -2.669, 9.693], [-1.58, -8.082, 9.747], [-1.603, -2.669, 9.847], [-1.515, -0.779, 10.12], [-3.188, -8.973, 10.216], [-1.529, -6.262, 10.306], [0.006, -9.016, 10.267], [-4.589, -0.86, 10.279], [1.622, -6.317, 10.348], [-3.216, -3.623, 10.389], [0.021, -3.606, 10.454], [3.041, -10.664, 12.015], [0.05, -6.091, 12.26], [-1.645, -8.268, 12.414], [-1.936, -1.948, 12.487], [-4.294, -4.362, 12.651], [-0.7, -10.642, 12.553], [-3.878, -6.933, 12.76], [1.302, -9.083, 12.868], [-2.136, -5.408, 13.124], [-0.434, -3.777, 12.939], [-4.844, -2.055, 13.016], [-2.782, -10.472, 14.35], [0.246, -6.802, 14.472], [-0.808, -9.007, 14.506], [-0.798, -1.917, 14.573], [-3.979, -5.452, 14.843], [-2.844, -3.254, 14.783], [-2.852, -0.4, 14.867], [-2.849, -7.616, 15.108], [0.299, -3.978, 15.276], [1.497, -9.108, 15.49], [-1.626, -5.559, 15.682], [-4.771, -1.852, 15.545], [-1.599, -10.332, 16.648], [1.581, -6.864, 16.845], [-1.527, -3.259, 16.914], [-0.541, -1.004, 16.86], [-0.451, -8.206, 16.896], [-3.56, -4.662, 17.133], [-3.449, -8.942, 17.649], [-0.257, -5.413, 17.735], [-3.448, -1.708, 17.549], [0.699, -10.271, 17.724], [-2.306, -6.808, 17.925], [0.792, -3.127, 17.803], [-5.438, -0.778, 18.86], [0.79, -8.0, 19.045], [-2.177, -4.524, 19.093], [-0.999, -2.358, 19.471], [-1.166, -9.474, 19.466], [-4.122, -5.999, 19.672], [1.777, -10.18, 20.066], [-1.052, -6.731, 20.184], [-4.078, -3.062, 20.088], [-3.178, -0.895, 19.819], [-3.151, -8.113, 20.107], [0.169, -4.512, 19.995]]}}, {"contact_face": "(011)", "contact_strains_percent": [-0.6, -5.8], "area_angstrom2": 66.8, "formula": "Al72N72Ni33Ti32", "electron_barrier_eV": 2.82, "hole_barrier_eV": 2.79, "interface_energy_J_per_m2": 1.9, "rough_electron_barrier_at_the_opposite_face_eV": 1.62, "k_mesh": [4, 4, 1], "largest_force_eV_per_angstrom": 0.095, "relaxation_settled": true, "thickest_mixed_layer_angstrom": 0.0, "contact_atoms": 65, "contact_atoms_over_3.6_angstrom_from_the_semiconductors": 43, "structure_from_the_learned_potential": {"lattice_angstrom": [[-6.212, 0.0, 0.0], [3.106, -10.759, 0.0], [-1.227, 1.532, 35.443]], "species": ["Ti", "Ti", "Ti", "Ti", "Ni", "Ni", "Ni", "Ni", "Ni", "Ni", "Ni", "Ni", "Ti", "Ti", "Ti", "Ti", "Ti", "Ti", "Ti", "Ti", "N", "N", "N", "N", "N", "N", "N", "N", "Al", "Al", "Al", "Al", "Al", "Al", "Al", "Al", "N", "N", "N", "N", "N", "N", "N", "N", "Al", "Al", "Al", "Al", "Al", "Al", "Al", "Al", "N", "N", "N", "N", "N", "N", "N", "N", "Al", "Al", "Al", "Al", "Al", "Al", "Al", "Al", "N", "N", "N", "N", "N", "N", "N", "N", "Al", "Al", "Al", "Al", "Al", "Al", "Al", "Al", "N", "N", "N", "N", "N", "N", "N", "N", "Al", "Al", "Al", "Al", "Al", "Al", "Al", "Al", "N", "N", "N", "N", "N", "N", "N", "N", "Al", "Al", "Al", "Al", "Al", "Al", "Al", "Al", "N", "N", "N", "N", "N", "N", "N", "N", "Al", "Al", "Al", "Al", "Al", "Al", "Al", "Al", "N", "N", "N", "N", "N", "N", "N", "N", "Al", "Al", "Al", "Al", "Al", "Al", "Al", "Al", "N", "N", "N", "N", "N", "N", "N", "N", "Al", "Al", "Al", "Al", "Al", "Al", "Al", "Al", "Ni", "Ni", "Ni", "Ni", "Ni", "Ni", "Ni", "Ni", "Ni", "Ti", "Ti", "Ti", "Ti", "Ti", "Ti", "Ti", "Ti", "Ni", "Ni", "Ni", "Ni", "Ni", "Ni", "Ni", "Ni", "Ti", "Ti", "Ti", "Ti", "Ti", "Ti", "Ti", "Ti", "Ni", "Ni", "Ni", "Ni", "Ni", "Ni", "Ni", "Ni", "Ti", "Ti", "Ti", "Ti"], "cartesian_positions_angstrom": [[-1.417, -3.906, -15.328], [-0.544, -6.549, -15.19], [-2.304, -1.112, -15.047], [0.122, -9.188, -15.085], [-3.384, -3.088, -13.988], [-4.355, -0.181, -13.928], [-2.59, -5.735, -14.066], [-1.882, -8.285, -13.944], [0.519, -3.938, -13.624], [1.295, -6.438, -13.517], [-0.511, -0.718, -13.376], [1.984, -8.982, -13.44], [-0.684, -5.412, -12.317], [-1.467, -2.685, -12.478], [0.53, -10.577, -12.303], [-3.793, -4.767, -12.231], [-4.84, -2.1, -12.32], [-0.035, -7.92, -12.139], [-2.377, -9.952, -11.998], [-3.149, -7.365, -11.94], [-1.606, -8.118, -10.366], [-3.155, -5.425, -10.344], [-0.074, -5.399, -10.325], [1.497, -8.039, -10.308], [-1.518, -2.682, -10.384], [-3.039, -0.007, -10.292], [-4.612, -2.689, -10.354], [-3.016, -10.714, -10.189], [0.018, -3.588, -9.748], [-1.593, -6.3, -9.657], [1.468, -6.268, -9.662], [-3.056, -3.572, -9.7], [-1.47, -0.908, -9.694], [-0.011, -9.001, -9.623], [-3.179, -8.955, -9.566], [-4.586, -0.898, -9.624], [0.012, -3.587, -7.847], [-1.571, -6.288, -7.797], [1.533, -6.267, -7.793], [-3.089, -3.594, -7.83], [-1.534, -0.903, -7.808], [-0.017, -8.967, -7.77], [-3.125, -8.948, -7.733], [-4.63, -0.908, -7.769], [-0.016, -5.368, -7.178], [-3.12, -5.378, -7.173], [-1.536, -2.695, -7.186], [-4.649, -2.706, -7.18], [-1.563, -8.066, -7.134], [-6.2, -0.01, -7.161], [1.53, -8.052, -7.138], [-3.082, -0.013, -7.151], [-1.554, -8.069, -5.269], [-3.11, -5.379, -5.295], [-4.656, -2.698, -5.298], [1.545, -8.065, -5.271], [-0.009, -5.375, -5.297], [-1.55, -2.694, -5.302], [-3.098, -0.003, -5.279], [0.004, -0.004, -5.285], [-3.11, -8.969, -4.665], [1.546, -6.27, -4.667], [0.001, -3.586, -4.67], [-0.002, -8.969, -4.659], [-1.557, -6.273, -4.666], [-3.103, -3.587, -4.671], [-4.655, -0.902, -4.671], [-1.547, -0.902, -4.667], [-3.106, -8.966, -2.781], [1.553, -6.276, -2.781], [0.0, -3.586, -2.781], [0.0, -8.966, -2.781], [-1.553, -6.276, -2.781], [-3.106, -3.586, -2.781], [-4.659, -0.897, -2.781], [-1.553, -0.897, -2.781], [-1.553, -8.069, -2.193], [-3.106, -5.38, -2.193], [-4.659, -2.69, -2.193], [1.553, -8.069, -2.193], [0.0, -5.38, -2.193], [-1.553, -2.69, -2.193], [-3.106, 0.0, -2.193], [0.0, 0.0, -2.193], [-1.553, -8.069, -0.294], [-3.106, -5.38, -0.294], [-4.659, -2.69, -0.294], [1.553, -8.069, -0.294], [0.0, -5.38, -0.294], [-1.553, -2.69, -0.294], [-3.106, 0.0, -0.294], [0.0, 0.0, -0.294], [-3.106, -8.966, 0.294], [1.553, -6.276, 0.294], [0.0, -3.586, 0.294], [0.0, -8.966, 0.294], [-1.553, -6.276, 0.294], [-3.106, -3.586, 0.294], [-4.659, -0.897, 0.294], [-1.553, -0.897, 0.294], [-3.106, -8.966, 2.193], [1.553, -6.276, 2.193], [0.0, -3.586, 2.193], [0.0, -8.966, 2.193], [-1.553, -6.276, 2.193], [-3.106, -3.586, 2.193], [-4.659, -0.897, 2.193], [-1.553, -0.897, 2.193], [-1.553, -8.069, 2.781], [-3.106, -5.38, 2.781], [-4.659, -2.69, 2.781], [1.553, -8.069, 2.781], [0.0, -5.38, 2.781], [-1.553, -2.69, 2.781], [-3.106, 0.0, 2.781], [0.0, 0.0, 2.781], [-1.548, -8.071, 4.695], [-3.106, -5.378, 4.686], [-4.663, -2.687, 4.689], [1.557, -8.072, 4.692], [-0.003, -5.377, 4.682], [-1.554, -2.688, 4.687], [-3.106, -0.0, 4.693], [-0.001, -0.003, 4.685], [-3.1, -8.976, 5.261], [1.549, -6.272, 5.251], [-0.005, -3.585, 5.264], [0.006, -8.97, 5.266], [-1.552, -6.272, 5.259], [-3.108, -3.582, 5.259], [-4.662, -0.894, 5.269], [-1.552, -0.896, 5.268], [1.544, -6.27, 7.157], [-3.112, -3.581, 7.168], [-3.088, -8.982, 7.176], [-1.554, -6.272, 7.179], [-0.01, -3.587, 7.179], [-4.665, -0.888, 7.187], [-1.552, -0.893, 7.186], [0.017, -8.97, 7.196], [1.586, -8.058, 7.711], [-1.546, -8.068, 7.714], [-3.122, -5.373, 7.718], [-4.667, -2.684, 7.732], [-3.105, -0.015, 7.75], [-1.564, -2.685, 7.748], [0.001, -5.375, 7.746], [-0.006, -0.008, 7.787], [1.624, -8.06, 9.618], [-3.145, -5.388, 9.629], [-1.527, -8.066, 9.643], [-4.677, -2.687, 9.639], [-1.584, -2.691, 9.668], [-0.003, -10.766, 9.698], [-0.005, -5.374, 9.686], [-0.025, -0.023, 9.746], [0.082, -8.938, 10.086], [-1.615, -6.257, 10.202], [-3.153, -3.614, 10.26], [-0.019, -3.548, 10.274], [-3.073, -8.97, 10.294], [1.572, -6.311, 10.316], [-4.677, -0.932, 10.337], [-1.581, -0.93, 10.399], [-0.126, -5.463, 11.873], [-1.117, -7.967, 11.903], [-0.118, -10.377, 12.045], [-3.192, -2.0, 12.288], [-1.726, -3.789, 12.452], [-2.668, -10.538, 12.492], [-5.468, -2.665, 12.574], [-4.057, -4.79, 12.508], [-3.447, -8.016, 12.561], [0.711, -7.03, 13.406], [-1.068, -1.599, 13.628], [-2.241, -6.112, 13.496], [1.421, -9.687, 13.705], [-0.04, -4.34, 14.119], [-4.078, -0.76, 14.057], [-1.607, -8.852, 14.043], [-3.414, -3.472, 14.382], [-4.272, -5.606, 15.05], [-2.975, -10.589, 15.181], [-3.608, -7.951, 15.118], [-5.359, -2.268, 15.36], [-2.195, -0.575, 15.742], [-1.436, -3.032, 15.757], [-0.441, -6.317, 15.541], [0.252, -8.74, 15.672], [-1.105, -10.454, 16.881], [-3.396, -2.36, 17.14], [-2.394, -5.12, 16.63], [-1.83, -7.82, 16.876], [-0.34, -1.511, 17.347], [0.662, -4.282, 16.935], [1.435, -6.93, 17.136], [2.105, -9.584, 17.128], [-2.312, -0.425, 18.43], [-1.353, -3.539, 18.259], [-0.621, -6.064, 18.222], [0.061, -8.653, 18.33], [-4.64, -1.171, 18.921], [-3.674, -4.34, 18.687], [-2.941, -6.808, 18.834], [-2.281, -9.419, 18.892], [-0.46, -0.472, 20.177], [0.579, -3.205, 19.814], [1.194, -5.916, 19.965], [1.914, -8.526, 19.996]]}, "structure_relaxed_in_r2scan": {"lattice_angstrom": [[-6.212, 0.0, 0.0], [3.106, -10.759, 0.0], [-1.248, 1.594, 35.441]], "species": ["Ti", "Ti", "Ti", "Ti", "Ni", "Ni", "Ni", "Ni", "Ni", "Ni", "Ni", "Ni", "Ti", "Ti", "Ti", "Ti", "Ti", "Ti", "Ti", "Ti", "N", "N", "N", "N", "N", "N", "N", "N", "Al", "Al", "Al", "Al", "Al", "Al", "Al", "Al", "N", "N", "N", "N", "N", "N", "N", "N", "Al", "Al", "Al", "Al", "Al", "Al", "Al", "Al", "N", "N", "N", "N", "N", "N", "N", "N", "Al", "Al", "Al", "Al", "Al", "Al", "Al", "Al", "N", "N", "N", "N", "N", "N", "N", "N", "Al", "Al", "Al", "Al", "Al", "Al", "Al", "Al", "N", "N", "N", "N", "N", "N", "N", "N", "Al", "Al", "Al", "Al", "Al", "Al", "Al", "Al", "N", "N", "N", "N", "N", "N", "N", "N", "Al", "Al", "Al", "Al", "Al", "Al", "Al", "Al", "N", "N", "N", "N", "N", "N", "N", "N", "Al", "Al", "Al", "Al", "Al", "Al", "Al", "Al", "N", "N", "N", "N", "N", "N", "N", "N", "Al", "Al", "Al", "Al", "Al", "Al", "Al", "Al", "N", "N", "N", "N", "N", "N", "N", "N", "Al", "Al", "Al", "Al", "Al", "Al", "Al", "Al", "Ni", "Ni", "Ni", "Ni", "Ni", "Ni", "Ni", "Ni", "Ni", "Ti", "Ti", "Ti", "Ti", "Ti", "Ti", "Ti", "Ti", "Ni", "Ni", "Ni", "Ni", "Ni", "Ni", "Ni", "Ni", "Ti", "Ti", "Ti", "Ti", "Ti", "Ti", "Ti", "Ti", "Ni", "Ni", "Ni", "Ni", "Ni", "Ni", "Ni", "Ni", "Ti", "Ti", "Ti", "Ti"], "cartesian_positions_angstrom": [[-1.374, -3.939, -15.312], [-0.544, -6.576, -15.176], [-2.319, -1.162, -15.0], [0.092, -9.235, -15.114], [-3.342, -3.15, -13.959], [-4.349, -0.186, -13.922], [-2.549, -5.822, -14.034], [-1.89, -8.336, -13.926], [0.543, -3.951, -13.613], [1.277, -6.483, -13.544], [-0.517, -0.791, -13.387], [1.924, -9.013, -13.51], [-0.607, -5.428, -12.304], [-1.424, -2.728, -12.421], [0.541, -10.56, -12.262], [-3.706, -4.846, -12.247], [-4.758, -2.138, -12.297], [-0.164, -7.971, -12.144], [-2.445, -10.047, -11.989], [-3.264, -7.495, -11.922], [-1.591, -8.099, -10.342], [-3.18, -5.412, -10.306], [-0.098, -5.393, -10.282], [1.513, -8.045, -10.243], [-1.521, -2.686, -10.34], [-3.029, -0.017, -10.246], [-4.62, -2.67, -10.301], [-3.008, -10.709, -10.13], [0.019, -3.587, -9.75], [-1.616, -6.293, -9.664], [1.451, -6.264, -9.671], [-3.067, -3.569, -9.705], [-1.459, -0.914, -9.699], [-0.006, -9.007, -9.628], [-3.155, -8.953, -9.558], [-4.577, -0.896, -9.619], [0.012, -3.583, -7.815], [-1.578, -6.286, -7.774], [1.525, -6.264, -7.769], [-3.089, -3.59, -7.801], [-1.529, -0.901, -7.777], [-0.016, -8.965, -7.746], [-3.118, -8.944, -7.702], [-4.626, -0.904, -7.737], [-0.022, -5.364, -7.188], [-3.126, -5.375, -7.182], [-1.536, -2.691, -7.192], [-4.648, -2.703, -7.185], [-1.558, -8.062, -7.138], [-6.195, -0.008, -7.171], [1.531, -8.048, -7.151], [-3.077, -0.01, -7.159], [-1.552, -8.064, -5.256], [-3.112, -5.376, -5.283], [-4.656, -2.695, -5.284], [1.545, -8.061, -5.263], [-0.011, -5.374, -5.286], [-1.55, -2.692, -5.287], [-3.094, 0.002, -5.267], [0.007, 0.0, -5.272], [-3.11, -8.965, -4.676], [1.545, -6.268, -4.678], [0.001, -3.585, -4.68], [-0.0, -8.966, -4.669], [-1.559, -6.27, -4.675], [-3.103, -3.586, -4.681], [-4.652, -0.9, -4.681], [-1.544, -0.9, -4.677], [-3.106, -8.966, -2.781], [1.553, -6.276, -2.781], [0.0, -3.586, -2.781], [0.0, -8.966, -2.781], [-1.553, -6.276, -2.781], [-3.106, -3.586, -2.781], [-4.659, -0.897, -2.781], [-1.553, -0.897, -2.781], [-1.553, -8.069, -2.193], [-3.106, -5.38, -2.193], [-4.659, -2.69, -2.193], [1.553, -8.069, -2.193], [0.0, -5.38, -2.193], [-1.553, -2.69, -2.193], [-3.106, 0.0, -2.193], [0.0, 0.0, -2.193], [-1.553, -8.069, -0.294], [-3.106, -5.38, -0.294], [-4.659, -2.69, -0.294], [1.553, -8.069, -0.294], [0.0, -5.38, -0.294], [-1.553, -2.69, -0.294], [-3.106, 0.0, -0.294], [0.0, 0.0, -0.294], [-3.106, -8.966, 0.294], [1.553, -6.276, 0.294], [0.0, -3.586, 0.294], [0.0, -8.966, 0.294], [-1.553, -6.276, 0.294], [-3.106, -3.586, 0.294], [-4.659, -0.897, 0.294], [-1.553, -0.897, 0.294], [-3.106, -8.966, 2.193], [1.553, -6.276, 2.193], [0.0, -3.586, 2.193], [0.0, -8.966, 2.193], [-1.553, -6.276, 2.193], [-3.106, -3.586, 2.193], [-4.659, -0.897, 2.193], [-1.553, -0.897, 2.193], [-1.553, -8.069, 2.781], [-3.106, -5.38, 2.781], [-4.659, -2.69, 2.781], [1.553, -8.069, 2.781], [0.0, -5.38, 2.781], [-1.553, -2.69, 2.781], [-3.106, 0.0, 2.781], [0.0, 0.0, 2.781], [-1.548, -8.07, 4.68], [-3.105, -5.379, 4.676], [-4.662, -2.688, 4.679], [1.557, -8.07, 4.679], [-0.002, -5.377, 4.672], [-1.554, -2.689, 4.676], [-3.106, -0.0, 4.679], [-0.001, -0.002, 4.675], [-3.1, -8.972, 5.272], [1.549, -6.274, 5.267], [-0.003, -3.587, 5.277], [0.006, -8.97, 5.278], [-1.551, -6.275, 5.273], [-3.107, -3.584, 5.272], [-4.661, -0.894, 5.28], [-1.552, -0.898, 5.278], [1.543, -6.272, 7.157], [-3.11, -3.586, 7.164], [-3.091, -8.977, 7.168], [-1.551, -6.276, 7.172], [-0.008, -3.588, 7.174], [-4.664, -0.891, 7.179], [-1.554, -0.898, 7.175], [0.017, -8.972, 7.184], [1.582, -8.058, 7.75], [-1.545, -8.072, 7.749], [-3.117, -5.38, 7.75], [-4.664, -2.688, 7.762], [-3.105, -0.013, 7.777], [-1.562, -2.69, 7.777], [0.001, -5.375, 7.785], [-0.008, -0.006, 7.801], [1.615, -8.056, 9.636], [-3.131, -5.4, 9.635], [-1.528, -8.074, 9.65], [-4.668, -2.689, 9.646], [-1.58, -2.691, 9.672], [-0.006, -10.763, 9.692], [-0.008, -5.368, 9.692], [-0.035, -0.018, 9.712], [0.077, -8.944, 10.147], [-1.607, -6.274, 10.247], [-3.144, -3.628, 10.29], [-0.013, -3.536, 10.318], [-3.075, -8.978, 10.341], [1.574, -6.297, 10.361], [-4.693, -0.92, 10.358], [-1.581, -0.932, 10.402], [-0.137, -5.442, 11.918], [-1.059, -8.006, 12.015], [-0.072, -10.414, 12.134], [-3.286, -2.005, 12.288], [-1.752, -3.755, 12.458], [-2.604, -10.554, 12.563], [-5.543, -2.634, 12.63], [-4.078, -4.784, 12.579], [-3.386, -8.042, 12.618], [0.773, -6.982, 13.435], [-1.093, -1.579, 13.611], [-2.275, -6.071, 13.526], [1.463, -9.638, 13.742], [-0.052, -4.329, 14.155], [-4.078, -0.748, 14.136], [-1.603, -8.808, 14.151], [-3.423, -3.431, 14.411], [-4.3, -5.562, 15.098], [-2.986, -10.583, 15.192], [-3.601, -7.916, 15.182], [-5.38, -2.245, 15.388], [-2.204, -0.566, 15.776], [-1.458, -3.004, 15.782], [-0.452, -6.353, 15.573], [0.259, -8.733, 15.721], [-1.087, -10.472, 16.918], [-3.403, -2.373, 17.176], [-2.379, -5.125, 16.584], [-1.818, -7.806, 16.956], [-0.372, -1.535, 17.412], [0.634, -4.282, 16.963], [1.4, -6.915, 17.189], [2.094, -9.598, 17.133], [-2.324, -0.379, 18.466], [-1.346, -3.577, 18.273], [-0.636, -6.076, 18.251], [0.053, -8.666, 18.351], [-4.647, -1.155, 18.951], [-3.679, -4.35, 18.69], [-2.977, -6.792, 18.863], [-2.297, -9.413, 18.892], [-0.456, -0.443, 20.162], [0.592, -3.18, 19.824], [1.188, -5.89, 19.983], [1.903, -8.535, 20.001]]}}], "run_times": ["structure search with the learned potential PET-MAD, 8 runs (156 to 225 atoms): 570 to 918 s each on 16 vCPUs (AMD EPYC, Intel Xeon).", "r²SCAN relaxation in our DFT code, 4 runs (209 to 225 atoms): 336 to 537 s each on 16 vCPUs (Intel Xeon).", "r²SCAN single point in our DFT code (225 atoms): 5,227 s on 16 vCPUs (Intel Xeon).", "r²SCAN single point in our DFT code, 3 runs (209 to 215 atoms): 310 to 360 s each on 16 vCPUs (Intel Xeon)."]}